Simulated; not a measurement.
{"formula": "RuRhPt2", "space_group": "I-4m2", "property": "Bader charges", "method": {"name": "r²SCAN, with Bader's analysis of the density", "program": "our DFT code", "known_error": "In our tests on over 100 crystals, our DFT code's and VASP's mean charges of an element differed by 0.01 e in the median, and by about 0.3 e at most, in perchlorates, where our DFT code's match a calculation with all the electrons."}, "notes": ["A Bader charge is not an oxidation state: in a salt it's usually smaller, and in an alloy it also counts how the atoms share the space.", "Our own script averages the atoms' charges, and gives any maximum of the density on a bond between two like atoms of a non-metal or metalloid to those atoms.", "Electrons between the atoms, as in an electride, count as an atom's unless the density has a maximum there.", "The values leave out spin–orbit coupling."], "structure": {"cell": {"a": 3.851, "c": 7.771}, "sites": [["Ru", "2a", 0, 0, 0], ["Rh", "2c", 0, 0.5, 0.25], ["Pt", "2b", 0, 0, 0.5], ["Pt", "2d", 0, 0.5, 0.75]], "relaxed_in": "r²SCAN", "starting_structure": "a calculated one from the Alexandria database"}, "values": {"mean_charges_e": {"Ru": 0.41, "Rh": 0.12, "Pt": -0.27}, "mean_basin_volumes_Å3": {"Ru": 13.2, "Rh": 13.4, "Pt": 15.5}}, "ground_state": {"method": "r²SCAN", "program": "our DFT code", "energy_above_hull_meV_per_atom": 26, "magnetic_order": "none"}, "run_times": {"this_property": ["Our DFT code, r²SCAN single point with Bader charges (4 atoms, 3,456 k-points): 32 s on 4 vCPUs (Intel Xeon)."]}}